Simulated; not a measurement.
{"formula": "MnAu5Al", "space_group": "P4/mmm", "property": "magnetic moments under pressure", "method": {"name": "r²SCAN, from cells of slightly less and more volume with the shape and atoms relaxed, at 0 K", "program": "dft", "known_error": "In our tests of r²SCAN on three strongly magnetic metals, the net moment's fall with pressure was within 12% of the measured one in two of them, but three times too small in YFe₂, and in 29 crystals whose d ln m/d ln V was 1 or more, another meta-GGA found no magnetic order in half, and typically differed by a factor of two in the rest."}, "notes": ["The values leave out spin–orbit coupling.", "The remaining notes are on the crystal's structure and ground state.", "r²SCAN can give a metal moments that are too large, or that the real one lacks, and can choose the wrong order."], "caution": "The crystal's structure or ground state is in some doubt; see the notes after the results.", "structure": {"cell": {"a": 4.224, "c": 6.919}, "sites": [["Mn", "1a", 0, 0, 0], ["Au", "1c", 0.5, 0.5, 0], ["Au", "4i", 0, 0.5, 0.2832], ["Al", "1d", 0.5, 0.5, 0.5]], "relaxed_in": "r²SCAN", "starting_structure": "a calculated one from the Alexandria database"}, "values": {"log_moment_slope_with_log_volume": 0.2, "hydrostatic_bulk_modulus_GPa": 129}, "ground_state": {"method": "r²SCAN", "program": "dft", "energy_above_hull_meV_per_atom": 21, "magnetic_order": "antiferromagnetic"}, "notes_on_the_results": {"notes": ["With 2% less and more volume (steps of 0.02 in ln V), and the shape and atoms relaxed, in the same magnetic order, the pressure changes by +2.71 and −2.44 GPa, which is a bulk modulus of 129 GPa. Each 1% of volume changes a by 0.38% and c by 0.23%.", "The integral of the spin density's size, which is 0.71 μB per atom, changes by −0.40% when squeezed and by +0.38% when stretched, so d ln m/d ln V is 0.20.", "The remaining notes are on the crystal's structure and ground state.", "In its magnetic order, a distortion strains the crystal by up to 0.2%, which is averaged out in the structure that is given."]}, "run_times": {"this_property": ["r²SCAN relaxation in a fixed cell, 8 runs (14 atoms, 360 k-points, spin-polarised): from 16 s (1 step) to 91 s (2 steps) on 16 vCPUs, summing to 4.8 min."]}}